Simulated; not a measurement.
{"formula": "UAu2Si2", "space_group": "P4/nmm", "property": "altermagnetism and spin splitting", "method": {"name": "r²SCAN", "program": "dft", "known_error": "Its classing of a given order agreed with a second analysis for all 137 antiferromagnets in our tests, so it is as sure as the calculated order and structure."}, "notes": ["These values belong to the calculated collinear order, which may well not be the real one, and another order would have others.", "The values leave out spin–orbit coupling.", "The remaining notes are on the crystal's structure and ground state.", "A real form can lie above another if it is made at high pressure or temperature. DFT can also misrank two forms, as r²SCAN puts rutile above anatase, and hcp Co above bcc.", "A partly filled 5f shell has several states in r²SCAN, and a calculation can end in one that is up to 0.1 eV per atom above the lowest, with another gap and another ranking of the magnetic orders. In our tests, r²SCAN's volumes for metals with moments on uranium ran from 4% too small to 7% too large.", "The moments on uranium are the spins alone, without the orbital moment, which opposes the spin and is usually as large or larger. The real moments on uranium, and their order, may be quite different, and in many such metals they vanish.", "DFT can miss strong correlation in the 5f bands of uranium, so the real states at the Fermi level may be quite different.", "r²SCAN can give a metal moments that are too large, or that the real one lacks, and can choose the wrong order."], "caution": "The crystal's structure or ground state is in some doubt; see the notes after the results.", "values": {"is_altermagnet": false, "largest_spin_moment_within_a_sphere_μB": 2.62}, "measured": ["Measured on UAu2Si2 (I4/mmm): ordered moment 0.9 μB (for U, give or take 0.1, in an up-up-down pattern of equal moments, at 2 K, by neutron diffraction and magnetisation, on a single crystal)."], "structure": {"origin_choice": 2, "cell": {"a": 4.429, "c": 9.698}, "sites": [["U", "2c", 0.25, 0.25, 0.2566], ["Au", "2a", 0.75, 0.25, 0], ["Au", "2c", 0.25, 0.25, 0.6195], ["Si", "2b", 0.75, 0.25, 0.5], ["Si", "2c", 0.25, 0.25, 0.8689]], "relaxed_in": "r²SCAN", "starting_structure": "a calculated one from the Materials Project"}, "ground_state": {"method": "r²SCAN", "program": "dft", "energy_above_hull_meV_per_atom": 40, "magnetic_order": "antiferromagnetic"}, "notes_on_the_results": {"notes": ["In the calculated order, spins are opposed in all of the U–U pairs at 4.43 Å and in half at 5.67 Å. The real crystal's pattern can be another.", "It isn't an altermagnet, since a translation takes one spin's atoms to the other's, which makes the two spins' bands the same at every k-point. None of the orders that were searched is one.", "The remaining notes are on the crystal's structure and ground state.", "The crystal lies 40 meV per atom above another structure of this formula, one from the Materials Project in space group I4/mmm."]}}